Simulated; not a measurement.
{"formula": "BaAcAg4", "space_group": "P6/mmm", "property": "relaxed structure and formation energy", "method": {"name": "r²SCAN", "program": "dft", "known_error": "On alloys and other crystals with few anions or none in our tests, it missed measured formation enthalpies by 0.05 eV per atom and volumes by 1.5% on average."}, "notes": ["A learned potential took the relaxation's first steps, and DFT finished it. No distortion of lower symmetry was looked for, except any that an order of spins or orbitals brings, so the crystal may be unstable against one.", "The values with spin–orbit coupling rest on a further run, with no atom moved. All the others leave it out.", "The hull is built from a list of measured and predicted phases of these elements, in the same method. Most of those were relaxed by a learned potential and then loosely by DFT, which in a few left the potential's cell as it was.", "In our tests the cohesive energies of 22 transition metals missed by 0.4 eV per atom on average, and a compound carries its elements' errors in proportion.", "The states at the Fermi level are averaged over about 0.1 eV.", "The formation energy is relative to bcc Ba, fcc Ac and fcc Ag.", "Our list of phases has no other structure of this formula, so none was compared.", "Actinium has no stable isotope, so this crystal is radioactive."], "structure": {"cell": {"a": 4.844, "c": 8.441}, "sites": [["Ba", "1a", 0, 0, 0], ["Ac", "1b", 0, 0, 0.5], ["Ag", "4h", "1/3", "2/3", 0.2732]], "relaxed_in": "r²SCAN", "before_relaxation": {"source": "a guess, made by putting other elements into another crystal's structure, and relaxing or resizing it with learned potentials", "space_group": "P6/mmm", "cell": {"a": 4.859, "c": 8.415}, "sites": [["Ba", "1a", 0, 0, 0], ["Ac", "1b", 0, 0, 0.5], ["Ag", "4h", "1/3", "2/3", 0.2755]]}}, "values": {"formation_energy_eV_per_atom": -0.302, "energy_above_hull_meV_per_atom": 2, "cohesive_energy_eV_per_atom": 3.14, "band_gap_eV": 0.0, "states_at_fermi_level_per_eV_per_atom": 0.62, "unenhanced_sommerfeld_coefficient_mJ_per_K2_per_mol_of_atoms": 1.47, "density_g_per_cm3": 7.71, "volume_Å3_per_atom": 28.59, "magnetic_order": "none", "formation_energy_with_spin_orbit_eV_per_atom": -0.304, "band_gap_with_spin_orbit_eV": 0.0, "states_at_fermi_level_with_spin_orbit_per_eV_per_atom": 0.62, "dimensions_of_bonding": 3, "is_polar": false, "nearest_neighbours_Å": {"Ag–Ag": 2.8, "Ac–Ag": 3.39, "Ba–Ag": 3.62}, "neighbours": {"Ba": "12 Ag at 3.62 Å", "Ac": "12 Ag at 3.39 Å", "Ag": "3 Ag at 2.80 Å, 3 Ac at 3.39 Å and 3 Ba at 3.62 Å"}, "lowest_mixture_of_other_formulas": [{"formula": "AcAg2", "space_group": "P6/mmm", "share_of_atoms": 0.5, "formation_energy_eV_per_atom": -0.319, "structure_is_by_analogy": true}, {"formula": "BaAg2", "space_group": "P6/mmm", "share_of_atoms": 0.5, "formation_energy_eV_per_atom": -0.291, "structure_is_from": "the Materials Project"}], "energy_above_that_mixture_meV_per_atom": 2}, "notes_on_the_results": {"notes": ["The BaAg₂ in the mixture lies 7 meV per atom below a measured form, which is in space group Imma (COD 2009180).", "The relaxed crystal is itself among the listed phases, one built by analogy with a form of BaAcHg₄.", "No lower state came from starting with parallel spins."]}, "run_times": {"relaxation_and_ground_state": ["The learned potential PET-MAD, first guess at the structure, which DFT may not use (6 atoms): 10 s on 4 vCPUs (AMD EPYC).", "r²SCAN single point, 5 runs (6 atoms): from 18 s (256 k-points, light settings) to 53 s (256 k-points, spin-polarised, light settings) on 4 vCPUs (Intel Xeon), summing to 2.7 min.", "r²SCAN relaxation (6 atoms, 320 k-points, 6 steps): 80 s on 4 vCPUs (Intel Xeon).", "r²SCAN relaxation (6 atoms, 600 k-points, 5 steps): 20 s on 16 vCPUs (Intel Xeon).", "r²SCAN single point with band energies (6 atoms, 320 k-points, bands at 128 k-points): 43 s on 4 vCPUs (Intel Xeon).", "r²SCAN single point with density of states (6 atoms, 144 k-points, 1,152-point k-mesh for the density of states): 23 s on 4 vCPUs (Intel Xeon).", "r²SCAN+SOC single point with density of states (6 atoms, 144 k-points, 1,152-point k-mesh for the density of states): 1.8 min on 16 vCPUs (Intel Xeon).", "Together these used 55 vCPU-minutes."]}}